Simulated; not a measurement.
{"formula": "LaAg5F8", "space_group": "I-4m2", "property": "lattice thermal conductivity", "of": {"temperature_K": 300}, "method": {"name": "harmonic phonons by finite displacements in r²SCAN", "program": "Our DFT code for the forces and phonopy 4.13 for the interpolation, with our own scripts for the force constants and sums", "known_error": "In our tests of r²SCAN, 11 of 136 crystals with a measured structure had an imaginary mode, and in 7 crystals whose lowest mode was at 20i to 73i cm⁻¹, VASP's lay within 9 cm⁻¹ of it."}, "notes": ["The remaining notes are on the crystal's structure and ground state.", "r²SCAN puts Cu's and Ag's filled d levels too high, so such a compound's gap is typically 1 to 2 eV too narrow, and can close."], "caution": "Some of these results are doubtful; see the notes after them.", "values": {"conductivity_W_per_m_K": null}, "structure": {"cell": {"a": 7.572, "c": 7.46}, "sites": [["Ag", "2a", 0, 0, 0], ["Ag", "8i", 0.2474, 0, 0.3272], ["La", "2c", 0, 0.5, 0.25], ["F", "8i", 0.2014, 0, 0.6492], ["F", "8i", 0.3133, 0, 0.0197]], "relaxed_in": "r²SCAN", "starting_structure": "a calculated one from the Alexandria database"}, "ground_state": {"method": "r²SCAN", "program": "our DFT code", "energy_above_hull_meV_per_atom": 41, "magnetic_order": "none"}, "notes_on_the_results": {"notes": ["No conductivity was calculated, since the Boltzmann equation needs every phonon to be real.", "There are imaginary modes at 1 of the 4 wavevectors that were calculated. The lowest calculated mode is 10i cm⁻¹ at Γ. It has 86% of its kinetic energy on Ag and 14% on F, and moves the atoms mostly perpendicular to c. Ag moves furthest. So the crystal would probably distort at 0 K, unless zero-point motion prevents it. Heat can make such a structure stable, which harmonic phonons can't show."]}, "run_times": {"this_property": ["Our DFT code, r²SCAN single point (14 atoms, 128 k-points): 30 s on 4 vCPUs (AMD EPYC).", "Our DFT code, r²SCAN single point, 61 runs: from 8 s (14 atoms, 128 k-points) to 36 s (28 atoms, 64 k-points) on 16 vCPUs, summing to 22 min.", "Our DFT code, r²SCAN DFPT permittivity and Born charges with their ground state (14 atoms, 5×5×5 k-mesh, further k-points of its own for the field's response): 58 s on 16 vCPUs (AMD EPYC).", "phonopy, phonon spectrum and thermal properties from given force constants (14 atoms): 3 s on 4 vCPUs (AMD EPYC).", "phonopy, phonon density of states from given force constants (14 atoms): 2 s on 4 vCPUs (AMD EPYC).", "Together these used 6.3 vCPU-hours."]}}